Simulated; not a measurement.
{"reaction": "[VOF₃(OH)(H₂O)]⁻ + e⁻ ⇌ [VOF₃(OH)]²⁻ + H₂O", "what": "Reduction of V(V) with 3 × fluoride, at a net charge of −1, to V(IV), with no proton", "ligand": {"name": "fluoride", "as_a_neutral_molecule": "HF", "SMILES_without_its_movable_protons,_and_with_its_donors_numbered": "[F-:1]"}, "about": "An equilibrium in water at 25 °C and infinite dilution, of the sort that decides what wet etches, cleans and polishes dissolve and keep in solution. A complex here has one central atom, and is given in its lowest form found, with whatever number of bound waters that has. Ions and ligands are crossed to fill series, so many of these species would really precipitate, polymerise or react further, or form too slowly to be seen, and none of that is considered.", "series": ["Reduction of M(V) with 3 × fluoride, at a net charge of −1, to M(IV), with no proton", "Reduction of V(V) with 3 × L, at a net charge of −1, to V(IV), with no proton", "Reduction of V(V) with n × fluoride, at a net charge of −1, to V(IV), with no proton", "Reduction of V(V) with 3 × fluoride, at a net charge of q, to V(IV), with no proton"], "method": {"solvent": "There are two models of the water, both inside a continuum. The fuller one gives each solute 12 explicit outer waters, beyond any that are bound to its centre. The other has no outer waters. The continuum has no hydrogen bonds, and hydrates small or highly charged ions too weakly, so without outer waters a reaction that neutralises charge is often too favourable by many powers of ten.", "structures": "The learned potential OrbMol-v2, with a cheap continuum and corrections from DFT, searched the number of bound waters, the donors, the protons' places, the shape and the conformation. The lowest forms were then relaxed in B3LYP-D4 by PySCF, in C-PCM water with SMD's radii, with def2-SVP on H to F, def2-TZVP on heavier atoms (less the main groups' f functions), and diffuse functions on N, chalcogens and halogens. They were ranked by their free energy in ωB97M-V, the main method, less 8 kJ/mol for each bound water, which is our estimate of its gain from outer waters. The lowest was given outer waters, as were any close second and any likely form with one or two more bound waters, which may last only among outer ones. The lowest of those was then taken, by that method and the potential's vibrations, or by DFT's own where those were in doubt. It's used in every method. The model with no outer waters uses the form from which that cluster was begun, which needn't be its own lowest. Except under its clusters, a species is described below as it is with no outer waters.", "outer_waters": "The learned potential searched about 250 arrangements of the outer waters on that form, and B3LYP-D4 relaxed the whole of the likeliest cluster in which the solute keeps its protons and ligands. Its vibrations are from one-sided differences of DFT's forces, less the potential's estimate of their anharmonic error. A solute X has the chemical potential of X(H₂O)₁₂, less that of (H₂O)₁₂ at a twelfth of the liquid's concentration. One minimum so stands for the liquid's many arrangements. Bound waters may come off as it relaxes, which leaves more than 12 outer ones, and those further ones are subtracted at water's own chemical potential. The solute's conformation isn't searched again among the waters, so it may keep an inner hydrogen bond that they would really open. A free ligand, or an ion with only water's ligands, usually has the mean of two or three independent searches. Any CCSD(T) value with outer waters is ωB97M-V's, plus what CCSD(T) changes in the reaction without them, in which each proton is for this counted as H₃O⁺ less H₂O. There is none if a species has another form among the waters.", "free_energies": "All methods share the terms for nuclear motion: a rigid rotor with B3LYP-D4's unscaled harmonic vibrations, from differences of its forces, with Grimme's free-rotor entropy for modes under about 100 cm⁻¹. Small imaginary wavenumbers, which waters' nearly free turns often give, count as real. The terms include the spin's multiplicity and the symmetry number, which for a complex and its clusters is that of its donors on the nearest ideal polyhedron, halved if it's chiral and its ligand isn't. A linear complex has the whole molecule's, if that is larger. Other forms, conformers and orbital degeneracy aren't counted. Solutes are at 1 mol/L, and water is the pure liquid.", "stand_ins": "So it searched again, with a closed-shell element standing in for the centre, for the forms and outer waters of [VOF₃(OH)(H₂O)]⁻, and for the forms and outer waters of [VOF₃(OH)]²⁻. DFT relaxed both results with the real element, and the second was taken if it was clearly lower or a new form.", "energies": "Final energies are single points by PySCF, in the def2-TZVPD basis with density fitting, in SMD's continuum of water at 25 °C, with SMD18's radii for Br and I and at least 2 Å for each metal. Elements past Kr have def2's scalar-relativistic core potentials, and there is no other relativity, no spin–orbit coupling and no counterpoise correction. The second continuum is C-PCM, with 1.2 times the van der Waals radii (1.32 Å for H, and at least 2.4 Å for metals) and no surface tensions. The values in a vacuum are on the same structures. There most ions with two or more negative charges don't bind their last electrons, which only the basis holds in. Open shells are unrestricted. Several fillings of the centre's open shell were tried where its levels lie close.", "water": "With outer waters, a water molecule's chemical potential is the step from (H₂O)₁₂ to (H₂O)₁₃, by the means of about 16 searches of each. Without them, it's that of one molecule in the continuum, at 55.34 mol/L.", "protons": "With outer waters, the proton's chemical potential is calculated, as the step from (H₂O)₁₂ to H⁺(H₂O)₁₂. Without them it isn't calculated: its hydration free energy is −1112.5 kJ/mol, which Tissandier and colleagues derived from measurements (as given by Kelly, Cramer and Truhlar, J. Phys. Chem. B 111, 408).", "electrons": "The electron is at the standard hydrogen electrode, with H₂ gas at 1 bar calculated in the same method.", "properties": "Charges, spins and Wiberg's bond orders are of ωB97M-V's orbitals in SMD, in intrinsic atomic orbitals that are built on the free atoms' Hartree–Fock orbitals. The frontier levels are that calculation's too, where the lowest empty one is often a diffuse state, and the dipole is about the centre of mass.", "tests": "Of 464 species that were searched again with twice the starts, 13 came out over 14 kJ/mol lower with outer waters, which is 2.5 powers of ten in a constant, and 13 as much higher. The largest fall was 25 kJ/mol. Of 925 searches of outer waters on ions that had several, 1 ended over 25 kJ/mol above their middle one, or the lower of two. Such a stray is left out, but wouldn't be noticed in a complex with a ligand, which nearly always has only one. In 189 reactions with no outer waters, ωB97M-V/def2-QZVPPD was 2.9 kJ/mol from the main method on average (4.2% of their free energies' mean size). In 189 reactions with no outer waters, ωB97M-V by Psi4 was 0.9 kJ/mol from the main method on average (1.3% of their free energies' mean size).", "runs": "The runs below include those on rival forms, whose warnings needn't apply to the forms that are used."}, "results": [{"model": "with 12 outer waters", "equation": "[VOF₃(OH)(H₂O)]⁻ + e⁻ ⇌ [VOF₃(OH)]²⁻ + H₂O", "known_error": "Against 76 potentials that were measured, or follow from measured constants, ωB97M-V's values with 12 outer waters were 0.20 V off on average (34% of their mean size), with a mean error of +0.12. The other methods' average misses were: PBE0-D3(BJ) 0.19, r²SCAN-D4 0.31, CCSD(T) 0.08 (on 12). Between like-charged cases that differ only in the ion or the ligand, the 104 changes were off by 35% of their measured mean size, and 96% of the 83 of 0.2 V or more had the right sign. Within one oxidation state, the 46 changes were off by 14% of their measured mean size, and 100% of the 35 of 0.2 V or more had the right sign. The check of ωB97M-V, whose marks were 0.3 V, 50% and 85%, was passed. For the 4 with this case's charges, the mean error was +0.44. Too few have this ion or this ligand to give an error for those.", "scatter": "Independent searches of one solute's outer waters scatter by about 6 kJ/mol, which here is a standard deviation of about 0.08 in the value.", "standard potential against the hydrogen electrode, in V": {"ωB97M-V": 0.93, "PBE0-D3(BJ)": 0.89, "r²SCAN-D4": 0.26}, "agreement": "The 3 methods agree in sign, and span 0.67, or 72% of ωB97M-V's value. They share the structures and the model of the water, whose errors aren't in that spread."}, {"model": "with no outer waters", "equation": "[VOF₃(OH)(H₂O)]⁻ + e⁻ ⇌ [VOF₃(OH)]²⁻ + H₂O", "known_error": "Against 76 potentials that were measured, or follow from measured constants, ωB97M-V's values with no outer waters were 0.47 V off on average (83% of their mean size), with a mean error of +0.43. The other methods' average misses were: PBE0-D3(BJ) 0.36, r²SCAN-D4 0.27, LC-ωPBE-D3(BJ) 0.44, CCSD(T) 0.29 (on 12). Between like-charged cases that differ only in the ion or the ligand, the 104 changes were off by 29% of their measured mean size, and 99% of the 83 of 0.2 V or more had the right sign. Within one oxidation state, the 46 changes were off by 18% of their measured mean size, and 100% of the 35 of 0.2 V or more had the right sign. The check of ωB97M-V, whose marks were 0.3 V, 50% and 85%, was missed. For the 4 with this case's charges, the mean error was +0.18. Too few have this ion or this ligand to give an error for those.", "standard potential against the hydrogen electrode, in V": {"ωB97M-V": 0.69, "PBE0-D3(BJ)": 0.4, "r²SCAN-D4": -0.22, "LC-ωPBE-D3(BJ)": 0.57}, "agreement": "The 4 methods differ in sign, and span 0.91, or 132% of ωB97M-V's value. They share the structures and the model of the water, whose errors aren't in that spread.", "in_another_continuum": {"ωB97M-V in C-PCM": 0.5}}], "free_energy's_parts_kJ_per_mol, with H₂ as the reductant": {"ωB97M-V energy in a vacuum": 1745.7, "ωB97M-V SMD solvation": -650.8, "the protons' cited hydration": -1112.5, "B3LYP-D4 nuclear motion, with spin and symmetry": -49.3, "total with no outer waters": -66.9, "ωB97M-V change to the model with outer waters": -22.7, "total with 12 outer waters": -89.6}, "species": [{"species": "[VOF₃(OH)(H₂O)]⁻", "spin": "singlet", "coordination_number": 6, "shape": "distorted octahedral", "opposite_each_other": ["F and F", "F and OH", "H₂O and O"], "bonds_to_the_centre": [{"donor": "F", "B3LYP-D4_lengths_Å": [1.843, 1.844, 1.852], "ωB97M-V_bond_orders": [0.58, 0.58, 0.57]}, {"donor": "O", "B3LYP-D4_lengths_Å": [1.578], "ωB97M-V_bond_orders": [2.04]}, {"donor": "OH", "B3LYP-D4_lengths_Å": [1.822], "ωB97M-V_bond_orders": [0.89]}, {"donor": "H₂O", "B3LYP-D4_lengths_Å": [2.544], "ωB97M-V_bond_orders": [0.09]}], "ωB97M-V_charges_e": {"V": 1.58, "F, on average": -0.6, "O": -0.47, "OH": -0.39, "H₂O": 0.07}, "most_positive_proton": {"on": "O", "ωB97M-V_charge_e": 0.419, "B3LYP-D4_bond_length_Å": 0.97}, "ωB97M-V_levels_eV": {"highest filled": -11.104, "lowest empty": -0.552}, "ωB97M-V_dipole_D": 6.41, "ωB97M-V_SMD_solvation_energy_kJ_per_mol": -279.5, "B3LYP-D4_zero_point_energy_kJ_per_mol": 122.6, "symmetry_number": 1, "searched": {"relaxations by the learned potential": 704, "constitutions ranked by DFT": 20, "forms that DFT began to relax": 21}, "other_forms": [{"form": "[VOF₃(OH)]⁻", "spin": "singlet", "shape": "square pyramidal", "donors": {"F": 3, "O": 1, "OH": 1}, "free_energy_above_it_with_no_outer_waters_kJ_per_mol": {"ωB97M-V": -7.3, "PBE0-D3(BJ)": -11.8, "r²SCAN-D4": -4.1, "LC-ωPBE-D3(BJ)": -12.5}}], "B3LYP-D4_harmonic_wavenumbers_cm⁻¹": "100 107 144 148 159 220 256 280 321 328 330 353 405 439 472 542 554 632 735 1049 1572 3741 3768 3845", "B3LYP-D4_atoms_Å": "V 0.000 0.000 0.000; F -1.045 -1.424 0.530; F 0.493 -1.103 -1.404; F 1.575 0.885 -0.371; O -1.068 0.953 -0.664; O 0.001 0.659 1.699; O 1.707 -1.465 1.189; H 2.572 -1.379 0.758; H 0.621 0.168 2.266; H 1.478 -2.403 1.094", "forms_compared_with_outer_waters": {"about": "Each is from its own search, and as DFT left it. Their free energies are by ωB97M-V and the learned potential's vibrations, and are unsure by about 10 kJ/mol. ", "forms": [{"form": "[VOF₃(OH)(H₂O)]⁻", "spin": "singlet", "shape": "octahedral", "donors": {"F": 3, "O": 1, "OH": 1, "H₂O": 1}, "free_energy_kJ_per_mol": 0}, {"form": "[VOF₃(OH)]⁻", "spin": "singlet", "shape": "trigonal bipyramidal", "donors": {"F": 3, "O": 1, "OH": 1}, "free_energy_kJ_per_mol": 9}]}, "its_clusters_with_outer_waters": [{"hydrogen_bonds_given_to_the_outer_waters": 3, "hydrogen_bonds_taken_from_them": 7, "ωB97M-V_charge_on_them_e": -0.14, "B3LYP-D4_bonds_to_the_centre_Å": {"F": [1.845, 1.871, 1.882], "O": [1.57], "OH": [1.797], "H₂O": [2.555]}, "ωB97M-V_chemical_potential_less_that_with_no_outer_waters_kJ_per_mol": 6.5}], "the_first_cluster's_B3LYP-D4_atoms_Å": "V 0.000 0.000 0.000; F -1.315 -1.297 0.361; F 0.649 -1.286 -1.194; F 1.687 0.735 -0.125; O -0.805 0.939 -0.967; O -0.326 0.819 1.566; O 1.245 -1.597 1.559; H 2.196 -1.761 1.352; H 0.037 0.425 2.406; H 0.798 -2.468 1.480; O -3.809 -0.470 1.185; H -2.955 -0.862 0.913; H -3.540 0.245 1.812; O 3.914 0.774 1.464; H 4.085 -0.191 1.400; H 3.130 0.886 0.889; O 3.227 -1.918 -1.709; H 3.231 -2.764 -2.181; H 2.277 -1.705 -1.571; O 2.771 1.583 3.770; H 3.416 1.786 4.463; H 3.292 1.267 2.983; O 3.902 -1.951 0.914; H 4.369 -2.750 1.200; H 3.777 -2.032 -0.066; O -0.441 -3.768 1.112; H -0.899 -4.102 1.898; H -0.981 -3.011 0.807; O -4.364 0.729 -1.201; H -4.227 0.314 -0.309; H -5.319 0.684 -1.357; O 0.738 -0.254 3.836; H 1.495 0.372 3.944; H 1.039 -0.919 3.170; O -2.868 -0.797 -2.964; H -3.438 -0.268 -2.356; H -3.486 -1.366 -3.445; O -2.746 1.505 2.805; H -1.926 1.446 2.271; H -2.489 1.046 3.640; O 0.914 3.263 2.436; H 1.588 2.785 2.963; H 0.405 2.541 2.019; O -1.726 0.152 5.020; H -2.142 -0.709 5.177; H -0.844 -0.058 4.633"}, {"species": "[VOF₃(OH)]²⁻", "spin": "doublet", "spins_tried": ["doublet"], "ωB97M-V_⟨S²⟩": 0.759, "coordination_number": 5, "shape": "distorted trigonal bipyramidal", "opposite_each_other": ["F and F"], "bonds_to_the_centre": [{"donor": "F", "B3LYP-D4_lengths_Å": [1.905, 1.923, 1.929], "ωB97M-V_bond_orders": [0.47, 0.45, 0.44]}, {"donor": "O", "B3LYP-D4_lengths_Å": [1.625], "ωB97M-V_bond_orders": [1.79]}, {"donor": "OH", "B3LYP-D4_lengths_Å": [1.916], "ωB97M-V_bond_orders": [0.61]}], "ωB97M-V_charges_e": {"V": 1.5, "F, on average": -0.71, "O": -0.76, "OH": -0.61}, "ωB97M-V_spin_on_the_centre": 1.05, "most_positive_proton": {"on": "O", "ωB97M-V_charge_e": 0.368, "B3LYP-D4_bond_length_Å": 0.969}, "ωB97M-V_levels_eV": {"highest filled": -8.534, "lowest empty": 1.003}, "ωB97M-V_dipole_D": 2.15, "ωB97M-V_SMD_solvation_energy_kJ_per_mol": -899.5, "B3LYP-D4_zero_point_energy_kJ_per_mol": 56.9, "symmetry_number": 1, "searched": {"relaxations by the learned potential": 352, "constitutions ranked by DFT": 9, "forms that DFT began to relax": 17}, "B3LYP-D4_harmonic_wavenumbers_cm⁻¹": "86 203 237 245 275 291 302 404 422 480 507 553 765 955 3788", "B3LYP-D4_atoms_Å": "V 0.000 0.000 0.000; F 1.293 -0.223 1.413; F -1.092 -0.613 -1.459; F 1.469 -0.284 -1.179; O -0.395 1.573 0.109; O -1.134 -1.094 1.090; H -0.747 -1.162 1.976", "forms_compared_with_outer_waters": {"about": "Each is from its own search, and as DFT left it. Their free energies are by ωB97M-V and the learned potential's vibrations, and are unsure by about 10 kJ/mol. ", "forms": [{"form": "[VOF₃(OH)]²⁻", "spin": "doublet", "shape": "trigonal bipyramidal", "donors": {"F": 3, "O": 1, "OH": 1}, "free_energy_kJ_per_mol": 0}, {"form": "[VOF₃(OH)(H₂O)]²⁻", "spin": "doublet", "shape": "octahedral", "donors": {"F": 3, "O": 1, "OH": 1, "H₂O": 1}, "free_energy_kJ_per_mol": 1}]}, "its_clusters_with_outer_waters": [{"hydrogen_bonds_given_to_the_outer_waters": 1, "hydrogen_bonds_taken_from_them": 8, "ωB97M-V_charge_on_them_e": -0.49, "B3LYP-D4_bonds_to_the_centre_Å": {"F": [1.929, 1.943, 1.946], "O": [1.603], "OH": [1.911]}, "ωB97M-V_chemical_potential_less_that_with_no_outer_waters_kJ_per_mol": -32.2}], "the_first_cluster's_B3LYP-D4_atoms_Å": "V 0.000 0.000 0.000; F 0.206 1.089 1.596; F 0.408 -1.441 -1.243; F 1.776 0.619 -0.427; O -1.141 0.796 -0.797; O -0.729 -1.367 1.119; H -1.117 -1.079 1.971; O 1.063 -3.236 1.840; H 0.623 -3.809 2.486; H 0.380 -2.547 1.596; O 3.765 0.367 1.426; H 3.101 0.386 0.704; H 3.426 -0.318 2.053; O 1.926 2.478 4.999; H 2.764 2.290 5.448; H 2.167 2.600 4.044; O -1.868 -0.861 3.742; H -1.947 -1.742 4.138; H -1.012 -0.507 4.076; O 0.705 -0.499 -3.749; H 1.280 0.278 -3.566; H 0.594 -0.910 -2.862; O -1.783 0.474 -4.397; H -1.886 0.326 -5.348; H -0.882 0.123 -4.186; O 2.724 -1.468 3.228; H 2.214 -2.149 2.732; H 2.022 -0.899 3.621; O 0.649 0.181 4.075; H 0.501 0.524 3.162; H 1.039 0.945 4.560; O -2.075 -3.486 0.057; H -1.306 -3.927 -0.348; H -1.663 -2.679 0.459; O 0.691 -4.094 -0.841; H 0.919 -4.017 0.109; H 0.603 -3.151 -1.102; O 2.249 1.654 -2.849; H 3.196 1.586 -3.040; H 2.149 1.314 -1.930; O 2.361 2.633 2.298; H 1.522 2.226 1.992; H 3.015 1.929 2.081"}], "run_times": ["a search by a learned potential (OrbMol-v2, with a cheap continuum), with single points by B3LYP-D4 in C-PCM water in PySCF, 2 runs (3 to 10 atoms): 18 to 104 s each on 8 vCPUs (AMD EPYC, Intel Xeon).", "relaxation of the likeliest forms by B3LYP-D4 in C-PCM water, in PySCF, 5 runs (3 to 10 atoms): 17 to 264 s each on 4 vCPUs (AMD EPYC, Intel Xeon).", "a search by a learned potential (OrbMol-v2, with a cheap continuum), with single points and forces by B3LYP-D4 in C-PCM water in PySCF, 2 runs (10 to 13 atoms): 141 to 162 s each on 8 vCPUs (AMD EPYC).", "a search by a learned potential (OrbMol-v2, with a cheap continuum and a closed-shell stand-in for the centre), with single points by B3LYP-D4 in C-PCM water in PySCF (10 atoms): 62 s on 8 vCPUs (Intel Xeon).", "a search by a learned potential (OrbMol-v2, with a cheap continuum and a closed-shell stand-in for the centre), with single points and forces by B3LYP-D4 in C-PCM water in PySCF, 2 runs (10 to 13 atoms): 101 to 181 s each on 8 vCPUs (AMD EPYC).", "vibrations by B3LYP-D4 in C-PCM water, in PySCF, 5 runs (2 to 10 atoms): 5 to 272 s each on 4 vCPUs (AMD EPYC).", "def2-TZVPD single points in PySCF, in four functionals in SMD water, and in ωB97M-V also in C-PCM and a vacuum, 8 runs (2 to 10 atoms): 5 to 357 s each on 4 vCPUs (AMD EPYC).", "a search for forms with more bound waters by a learned potential (OrbMol-v2, with a cheap continuum), with single points by B3LYP-D4 in C-PCM water in PySCF, 2 runs (10 to 13 atoms): 36 s each on 8 vCPUs (AMD EPYC).", "a search of outer waters by a learned potential (OrbMol-v2, with a cheap continuum), 4 runs (43 to 46 atoms): 409 to 742 s each on 32 vCPUs (AMD EPYC, Intel Xeon).", "relaxation with outer waters by B3LYP-D4 in C-PCM water, in PySCF, 8 runs (43 to 46 atoms): 661 to 1,780 s each on 16 vCPUs (AMD EPYC, Intel Xeon).", "a search of outer waters by a learned potential (OrbMol-v2, with a cheap continuum), with a closed-shell stand-in for the centre, 4 runs (43 to 46 atoms): 791 to 1,293 s each on 32 vCPUs (AMD EPYC).", "def2-TZVPD single points in PySCF, in three functionals in SMD water, 4 runs (43 to 46 atoms): 896 to 1,407 s each on 16 vCPUs (AMD EPYC, Intel Xeon).", "vibrations with outer waters by B3LYP-D4 in C-PCM water, in PySCF, 4 runs (43 to 46 atoms): 1,268 to 1,542 s each on 32 vCPUs (AMD EPYC, Intel Xeon).", "relaxation of the likeliest forms by B3LYP-D4 in C-PCM water, in PySCF, 2 runs (10 atoms): 264 to 493 s each on 8 vCPUs (Intel Xeon).", "relaxation by B3LYP-D4 in C-PCM water, in PySCF (2 atoms): 17 s on 4 vCPUs (AMD EPYC)."]}